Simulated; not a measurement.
{"formula": "CoPdCu", "space_group": "P4/nmm", "property": "band gap", "method": {"name": "HSE06, without phonons or spin–orbit coupling", "program": "dft", "known_error": "In our tests HSE06 closed several narrow gaps, of up to 0.3 eV, and an optical one of 0.75 eV. A zero can also be false where the real crystal has a lower symmetry."}, "notes": ["The remaining notes are on the crystal's structure and ground state.", "r²SCAN puts the magnetic metals Cr, Fe and Co too low in energy beside many of their compounds, so one that has been made can seem unstable, most of all where that element is among its competing phases.", "r²SCAN can give a metal moments that are too large, or that the real one lacks, and can choose the wrong order."], "caution": "The crystal's structure or ground state is in some doubt; see the notes after the results.", "structure": {"origin_choice": 2, "cell": {"a": 2.899, "c": 9.005}, "sites": [["Co", "2c", 0.25, 0.25, 0.0661], ["Pd", "2c", 0.25, 0.25, 0.7521], ["Cu", "2c", 0.25, 0.25, 0.4264]], "relaxed_in": "r²SCAN", "starting_structure": "a calculated one from the Alexandria database"}, "values": {"band_gap_eV": 0.0}, "ground_state": {"method": "r²SCAN", "program": "dft", "energy_above_hull_meV_per_atom": 65, "band_gap_eV": 0.0, "magnetic_order": "ferromagnetic"}, "notes_on_the_results": {"notes": ["Neither spin has a gap at the Fermi level in HSE06.", "The remaining notes are on the crystal's structure and ground state.", "The crystal's relaxation moved far from the starting structure.", "The crystal's relaxation began in space group P2_1/m with 6 atoms in the primitive cell, and ended within 0.03 Å of the higher symmetry of space group P4/nmm."]}, "run_times": {"this_property": ["HSE06 single point with band energies (6 atoms, 243 k-points, bands at 13 k-points, spin-polarised): 5.5 min on 16 vCPUs (AMD EPYC).", "HSE06 single point (6 atoms, 243 k-points, spin-polarised): 60 s on 16 vCPUs (AMD EPYC).", "Together these used 1.7 vCPU-hours."]}}